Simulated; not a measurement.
{"formula": "C10H18I2O4Sn", "space_group": "C2/c", "property": "spin–orbit splittings at the band edges", "method": {"name": "r²SCAN with spin–orbit coupling", "program": "dft", "known_error": "In our tests on 11 semiconductors with no atom heavier than tellurium, r²SCAN's split-off energies were typically 5% under the measured ones (in Carrier and Wei, arXiv:cond-mat/0403409), while its gaps are usually too narrow, and its spin splittings have had only one test against measurement (Sakano et al., arXiv:1205.3005)."}, "notes": ["The bands, and so the gap, were made self-consistent with spin–orbit coupling, with no atom moved.", "The crystal has an inversion, which with time reversal keeps every level twofold, so no band's spins are split.", "The remaining notes are on the crystal's structure and ground state.", "In a crystal of molecules, the gap in r²SCAN+rVV10 was typically 35 to 45% narrower than by G₀W₀ in our tests.", "With spin–orbit coupling a gap in r²SCAN+rVV10 is usually too narrow, so it needn't be nearer the real one than the gap without."], "values": {"r²SCAN_gap_without_the_coupling_eV": 4.05, "r²SCAN_gap_with_the_coupling_eV": 3.89, "valence_top_at": "Γ", "conduction_bottom_at": "Γ", "valence_spin_splitting_meV": 0, "valence_spin_splitting_coefficient_α_eV_Å": 0, "conduction_spin_splitting_meV": 0, "conduction_spin_splitting_coefficient_α_eV_Å": 0}, "structure": {"cell": {"a": 20.753, "b": 9.075, "c": 9.516, "beta": 115.86}, "sites": [["Sn", "4e", 0, 0.2061, 0.25], ["H", "8f", 0.0165, 0.1507, 0.5413], ["H", "8f", 0.0511, 0.3264, 0.5301], ["H", "8f", 0.0582, 0.3892, 0.9395], ["H", "8f", 0.1035, 0.237, 0.0516], ["H", "8f", 0.1435, 0.337, 0.8333], ["H", "8f", 0.2022, 0.2338, 0.6743], ["H", "8f", 0.2139, 0.4679, 0.9188], ["H", "8f", 0.2267, 0.1367, 0.2401], ["H", "8f", 0.2394, 0.2765, 0.1247], ["C", "8f", 0.0049, 0.2535, 0.4758], ["C", "8f", 0.0643, 0.3229, 0.0407], ["C", "8f", 0.0987, 0.4173, 0.1836], ["C", "8f", 0.1849, 0.3985, 0.8166], ["C", "8f", 0.2331, 0.2994, 0.7784], ["O", "8f", 0.082, 0.4128, 0.2928], ["O", "8f", 0.149, 0.4959, 0.6822], ["I", "8f", 0.119, 0.0111, 0.3565]], "relaxed_in": "r²SCAN+rVV10", "starting_structure": "a measured one from the Crystallography Open Database"}, "ground_state": {"method": "r²SCAN+rVV10", "program": "dft", "energy_above_hull_meV_per_atom": 130, "magnetic_order": "none"}, "notes_on_the_results": {"notes": ["Without the coupling, neither edge is a threefold level that lies clear of the other bands, so no split-off energy is given."]}, "run_times": {"this_property": ["r²SCAN single point, 2 runs (70 atoms): 9 s (16 k-points) and 26 s (48 k-points) on 16 vCPUs (Intel Xeon).", "r²SCAN single point with band energies, 2 runs (70 atoms, 16 k-points): 19 s (bands at 13 k-points) and 47 s (bands at 58 k-points) on 16 vCPUs (Intel Xeon).", "r²SCAN+SOC single point with band energies (70 atoms, 16 k-points, with a search for the band edges over many further k-points): 81 s on 16 vCPUs (Intel Xeon).", "Together these used 49 vCPU-minutes."]}}